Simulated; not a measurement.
{"formula": "EuSe2", "space_group": "I4/mcm", "property": "relaxed structure and ground state", "method": {"name": "vdW-DF3-opt2", "program": "VASP 6.6.1", "in_general": "The crystal is relaxed with density functional theory in VASP, a plane-wave PAW code, using vdW-DF3-opt2, a nonlocal van der Waals functional, with spin. DFT starts from a learned potential's guess (PET-MAD or PET-OMat) where that lies near the starting structure, and from the starting structure too where the guess goes far. A few collinear magnetic orders are tried wherever a moment survives, and the relaxation keeps the starting symmetry unless such an order lowers it. All this is at 0 K, for perfectly ordered crystals, without zero-point energy, spin–orbit coupling or a Hubbard U. VASP gives the energies, forces and stresses, and our own optimiser moves the atoms and the cell, with the stress corrected for the finite cutoff.", "caveats": ["The ground state's runs didn't search the filling of the open d or f shell, so a state of lower energy, perhaps with a gap, may have been missed."]}, "caution": "Some of these results are doubtful; see the notes after them.", "structure": {"cell": {"a": 6.318, "c": 7.556}, "sites": [["Eu", "4a", 0, 0, 0.25], ["Se", "8h", 0.1408, 0.6408, 0]], "relaxed_in": "vdW-DF3-opt2", "starting_structure": "a calculated one from the Alexandria database", "before_relaxation": {"space_group": "I4/mcm", "cell": {"a": 6.371, "c": 7.768}, "sites": [["Eu", "4a", 0, 0, 0.25], ["Se", "8h", 0.1379, 0.6379, 0]]}}, "values": {"volume_Å3_per_atom": 25.13, "density_g_per_cm3": 6.83, "formation_energy_eV_per_atom": -1.429, "band_gap_eV": 0.0, "magnetic_order": "antiferromagnetic", "net_spin_moment_μB_per_formula_unit": 0.0, "largest_atomic_spin_moment_μB": 6.68}, "notes_on_the_results": {"notes": ["Relaxed EuSe₂: space group I4/mcm, 6 atoms in the primitive cell, 25.13 Å³ per atom, 6.83 g/cm³", "Neighbours: Eu has 8 Se at 3.08 Å and 2 Eu at 3.78 Å [EuSe₈ square antiprism]. Se has 1 Se at 2.52 Å and 4 Eu at 3.08 Å.", "Formation energy: −1.429 eV per atom, from bcc Eu (space group Im-3m, antiferromagnetic in vdW-DF3-opt2) and trigonal Se (space group P3_121).", "Magnetism: undecided, since the lowest states are too close to rank with confidence. One has a net moment of 6.9 μB per formula unit, and the results here are for another, which is antiferromagnetic, with no net moment. Spins are parallel out to 3.78 Å, and opposed in half of the Eu–Eu pairs at 4.47 Å and in half at 5.85 Å. The spins form alternating (110) layers, 4.5 Å apart. The pairs that Se bridges at over 140° are Eu–Se–Eu at 5.85 Å (143°), half opposed. The moments within atomic spheres, whose radii are about 0.4 of each atom's shortest bond and so grow with it, are Eu ±6.68; Se ±0.05 and 0.00 μB.", "This is the lowest state found from seven collinear starts. On the structure relaxed from parallel spins, rougher runs with fewer k-points give the states these energies in meV per Eu, by the share of Eu–Eu pairs that are opposed: this order (none at 3.78 Å, half at 4.47 Å and half at 5.85 Å), −2.4; parallel, 0; none at 3.78 Å, all at 4.47 Å and all at 5.85 Å, +0.4; all at 3.78 Å, half at 4.47 Å and half at 5.85 Å, +0.6. With the full k-points, and relaxed only where that promised a gain, this state lies 2.6 meV per Eu below parallel spins. Relaxing this order promised next to no gain, so its structure is the one to which the parallel start relaxed. The list leaves out further states, from +1.9 up.", "Band gap (vdW-DF3-opt2): none, as the valence and conduction bands overlap, by at least 0.14 eV. The density of states at the Fermi level, averaged over about 0.1 eV, is 0.41 per eV per atom. But vdW-DF3-opt2 puts europium's filled 4f states too high, which often closes a gap. The electrons here nearly fill whole bands, so the real crystal may well be a semiconductor."], "on_the_method": {"caveats": ["The density of states at the Fermi level, averaged over about 0.1 eV, is 0.41 per eV per atom. But vdW-DF3-opt2 puts europium's filled 4f states too high, which often closes a gap."]}}, "run_times": {"this_calculation": ["The learned potential PET-OMat, first guess at the structure, which DFT may not use (6 atoms): 10 s on 4 vCPUs (AMD EPYC).", "VASP, vdW-DF3-opt2 single point, 12 runs (spin-polarised): from 37 s (6 atoms, 3×3×3 k-mesh, light settings) to 5.3 min (12 atoms, 192 k-points) on 16 vCPUs, summing to 32 min.", "The learned potential PET-OMat, finite-difference Hessian to precondition DFT's relaxation (6 atoms): 12 s on 4 vCPUs (AMD EPYC).", "VASP, vdW-DF3-opt2 relaxation (6 atoms, 5×5×5 k-mesh, spin-polarised, 4 steps): 3.6 min on 16 vCPUs (AMD EPYC).", "VASP, vdW-DF3-opt2 single point with band energies (12 atoms, 192 k-points, bands at 91 k-points, spin-polarised): 12 min on 16 vCPUs (AMD EPYC).", "Together these used 13 vCPU-hours."]}}